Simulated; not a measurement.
{"formula": "ZnO", "space_group": "P6_3mc", "property": "point defect", "of": {"defect": "F on O's site"}, "method": {"name": "r²SCAN supercell at one k-point, searched from several starting structures in PBEsol, corrected for its size, and set against HSE06's band edges, with the energies of the states that are stable or nearly so from a larger supercell of 140 atoms", "program": "VASP 6.6.1, with our DFT code for the band edges and the permittivity, and pydefect 0.10.1 for the correction", "known_error": "Twenty donors' levels were 0.15 eV from measured ones on average, but the seven deeper than 0.1 eV were 0.4 off and the worst 1.4; formation energies were 0.5 eV off for Schottky and Frenkel pairs, nearly all in halides, and a like calculation of neutral oxygen vacancies was 0.8 eV off; those tests had no larger supercell."}, "notes": ["Charges from +1 to −1 were calculated, in a supercell of 72 atoms whose images lie 9.7 Å apart. There, at one mean-value k-point, away from Γ, VASP relaxed nine defect structures with PBEsol, and then, with r²SCAN, the best at each charge that the defect held. A relaxation stops, often at its first step in the second functional, once it is predicted to gain under 4 meV more in the first or 8 meV in the second, and that gain is counted. One that runs out of steps may have up to 50 meV left. The size correction (after Kumagai and Oba) uses a static permittivity of 8.8 to 9.7 by axis.", "A DX centre isn't ruled out, since the search has missed that deep state of charge −1 in other such donors. Only the nearest neighbours are listed, so longer bonds may be left out. HSE06 often makes so wide a gap too narrow, by a few tenths of an eV or, in the widest, by over 2 eV, so levels may lie further from one edge or both than is given, and one just inside the true gap may be missed. The edges' error also passes into the formation energies of charged states, and of those with a shallow or localised carrier.", "The remaining notes are on the crystal's structure and ground state.", "The gap of an oxide of Zn, Cd, In or tetravalent Sn in r²SCAN is often half the real one."], "structure": {"cell": {"a": 3.235, "c": 5.212}, "sites": [["Zn", "2b", "1/3", "2/3", 0], ["O", "2b", "1/3", "2/3", 0.3795]], "relaxed_in": "r²SCAN", "starting_structure": "a measured one from the Crystallography Open Database"}, "values": {"host_band_gap_eV": 2.53, "stable_charges": [1, 0], "further_charges_may_be_stable": true, "transition_levels": [{"charges": "+1/0", "above_valence_band_eV": 2.49, "below_conduction_band_eV": 0.03, "kind": "shallow donor"}], "formation_energy_with_fermi_level_at_valence_band_top_eV": {"+1": -2.04, "0": 0.45}, "formation_energy_with_fermi_level_in_mid_gap_eV": -0.78, "growth_for_these_energies": {"favours_the_defect": "most", "chemical_potentials_from_elements_at_0_K_eV": {"F": -3.89, "O": -3.27}, "in_equilibrium_with": ["elemental Zn", "solid ZnF₂ from the Materials Project"]}}, "ground_state": {"method": "r²SCAN", "program": "our DFT code", "energy_above_hull_meV_per_atom": 0, "magnetic_order": "none"}, "notes_on_the_results": {"notes": ["Aligned by the mean electrostatic potential, HSE06's valence-band top lies 0.92 eV below r²SCAN's, and its conduction-band bottom 0.38 eV above r²SCAN's, whose gap is 1.23 eV with the supercell's settings. Unless it is said below, a deep level stays put while those edges move, so its depth changes by that edge's shift.", "With r²SCAN, VASP also relaxed the states that are stable or nearly so in a larger supercell, of 140 atoms whose images lie 12.4 Å apart, and corrected them likewise. That changed their energies by −0.02 eV at +1. The results include those changes, while the structures and any other state's energy are the first cell's. Counting from the valence-band top, the first cell alone gave (+1/0) shallow, about 0.034 eV from the conduction-band bottom by a hydrogen-like model.", "The level (+1/0) is shallow: no deeper state of its electron was found by a search that began in PBEsol, and a hydrogen-like model with a calculated band mass of 0.2 free-electron masses binds it by roughly 0.034 eV.", "At a charge of +1, it has 4 Zn at 2.17 Å, where O had 4 Zn at 1.97 Å.", "F₂ and O₂ are taken as no richer than at 1000 K and 1 bar, and all else is at 0 K. With the Fermi level less than 2.04 eV above the valence-band top its energy is below zero, so it would form until it had pushed the Fermi level back."]}, "run_times": {"this_property": ["Our DFT code, r²SCAN single point (4 atoms, 245 k-points): 4 s on 4 vCPUs (Intel Xeon Platinum 8488C).", "Our DFT code, HSE06 single point with band energies (4 atoms, 405 k-points, bands at 1 k-point): 16 s on 16 vCPUs (AMD EPYC).", "Our DFT code, r²SCAN single point with band energies (4 atoms, 486 k-points, bands at 4 k-points): 6 s on 4 vCPUs (Intel Xeon Platinum 8488C).", "Our DFT code, r²SCAN DFPT Γ-point phonons, permittivity and Born charges with their ground state (4 atoms, 600 k-points, 600-point k-mesh for the density and further k-points of its own for the field's response): 44 s on 4 vCPUs (Intel Xeon).", "pydefect, finite-size charge corrections, 9 runs: 2 to 3 s each on 4 vCPUs (Intel Xeon), summing to 24 s.", "Its runs, timed or not, include those on the perfect crystal, and any on an element, but not those behind its hull of competing phases."]}}